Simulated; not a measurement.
{"material": "TiN", "structure_type": "rock salt", "space_group": "Fm-3m (225)", "method": "Plane-wave PAW DFT, on a perfect, fully ordered crystal. r²SCAN, PBEsol and RPBE each relaxed it at 0 K within its space group, and searched its primitive cell for a lower electronic or magnetic state. Each keeps its own lattice. The main method is r²SCAN, whose lattice and moments any further method takes, with no such search. Spin–orbit coupling is left out unless it's named. Each film or square line is a flawless single crystal at 295 K, with the bulk's bands, and with walls that are assumed to scatter every electron diffusely. Grain boundaries, liners, surface states and confinement are left out, so the narrowest widths only show that model's limit. It's solved in the relaxation-time approximation, in which each state takes the transport time of the nearest patch of the Fermi surface in the bulk's full Boltzmann solution for scattering by phonons. A mean is over 192 evenly spread orientations, as for long grains in series.", "lab_check": "This model passed its lab check on elemental metals' films. With diffuse faces the main method differed from 16 measured rises in resistivity of thin single-crystal films, of 6 elemental metals and nearly all from one laboratory, by 39% on average (12 too low), where our limit for passing is 50%, and gave about half of the one magnet's. It differed from 12 less certain values by a factor of 1.5 on average. An earlier study of this model missed a stricter limit on more films. Lines are unchecked. No compound has a firm check.", "conventional_cell_by_method": {"r²SCAN": {"a_A": 4.2322}, "PBEsol": {"a_A": 4.2041}, "RPBE": {"a_A": 4.274}}, "primitive_cell_in_r²SCAN": {"vectors_A": [[0.0, 2.1161, 2.1161], [2.1161, 0.0, 2.1161], [2.1161, 2.1161, 0.0]], "fractional_sites": [["Ti", 0.0, 0.0, 0.0], ["N", 0.5, 0.5, 0.5]]}, "largest_difference_from_a_fuller_solution_on_the_Cartesian_axes_at_5_to_20_nm_percent": {"r²SCAN": 0.8, "PBEsol": 0.8, "RPBE": 0.7}, "widths_nm": [2, 3, 4, 5, 7, 10, 15, 20, 30, 50], "mean_resistivity_uohm_cm": {"r²SCAN": {"bulk": 16.4, "film": [31.6, 26.5, 23.9, 22.3, 20.5, 19.2, 18.2, 17.7, 17.2, 16.9], "line": [47.3, 36.7, 31.3, 28.1, 24.5, 21.9, 19.9, 19.0, 18.1, 17.4]}, "PBEsol": {"bulk": 13.7, "film": [28.7, 23.7, 21.2, 19.6, 17.8, 16.5, 15.5, 15.0, 14.6, 14.2], "line": [44.5, 33.9, 28.6, 25.5, 21.9, 19.2, 17.2, 16.3, 15.4, 14.7]}, "RPBE": {"bulk": 18.0, "film": [33.5, 28.3, 25.6, 24.0, 22.1, 20.8, 19.8, 19.3, 18.9, 18.5], "line": [49.5, 38.6, 33.1, 29.9, 26.2, 23.5, 21.6, 20.6, 19.7, 19.0]}}, "least_and_most_of_the_orientations_tried_in_r²SCAN_uohm_cm": {"film": {"5 nm": [20.0, 24.6], "10 nm": [18.2, 20.1], "20 nm": [17.3, 18.1]}, "line": {"5 nm": [23.8, 30.3], "10 nm": [20.1, 22.8], "20 nm": [18.2, 19.3]}}, "by_top_face_in_r²SCAN_uohm_cm": {"(001), with the current along [110]": {"film": {"5 nm": 20.0, "10 nm": 18.2, "20 nm": 17.3}, "line": {"5 nm": 28.3, "10 nm": 21.9, "20 nm": 19.0}}, "(001), with the current at right angles to [110]": {"film": {"5 nm": 20.0, "10 nm": 18.2, "20 nm": 17.3}, "line": {"5 nm": 28.3, "10 nm": 21.9, "20 nm": 19.0}}, "(110), with the current along [1-10]": {"film": {"5 nm": 24.6, "10 nm": 20.1, "20 nm": 18.1}, "line": {"5 nm": 28.3, "10 nm": 21.9, "20 nm": 19.0}}, "(110), with the current at right angles to [1-10]": {"film": {"5 nm": 20.4, "10 nm": 18.3, "20 nm": 17.3}, "line": {"5 nm": 23.8, "10 nm": 20.1, "20 nm": 18.2}}, "(111), with the current along [10-1]": {"film": {"5 nm": 23.4, "10 nm": 19.6, "20 nm": 17.9}, "line": {"5 nm": 28.7, "10 nm": 22.2, "20 nm": 19.1}}, "(111), with the current at right angles to [10-1]": {"film": {"5 nm": 23.4, "10 nm": 19.6, "20 nm": 17.9}, "line": {"5 nm": 28.7, "10 nm": 22.1, "20 nm": 19.1}}}, "mean_resistivity_of_a_10_nm_line": {"range_across_methods_as_percent_of_their_mean": 20.0, "over_copper's_in_the_same_functional": {"r²SCAN": 2.69, "PBEsol": 2.39, "RPBE": 2.71}}, "mean_resistivity_of_a_5_nm_line": {"range_across_methods_as_percent_of_their_mean": 16.0, "over_copper's_in_the_same_functional": {"r²SCAN": 1.94, "PBEsol": 1.77, "RPBE": 1.94}}, "run_times": ["r²SCAN relaxation of the crystal, with a search for lower electronic states, in the DFT code (2 atoms): 21 s on 16 vCPUs (AMD EPYC).", "PBEsol relaxation of the crystal, with a search for lower electronic states, in the DFT code (2 atoms): 11 s on 32 vCPUs (AMD EPYC).", "RPBE relaxation of the crystal, with a search for lower electronic states, in the DFT code (2 atoms): 11 s on 32 vCPUs (AMD EPYC).", "r²SCAN phonons and phonon-limited resistivity, in the DFT code (2 atoms): 192 s on 32 vCPUs (AMD EPYC).", "PBEsol phonons and phonon-limited resistivity, in the DFT code (2 atoms): 126 s on 32 vCPUs (AMD EPYC).", "RPBE phonons and phonon-limited resistivity, in the DFT code (2 atoms): 122 s on 32 vCPUs (AMD EPYC)."]}